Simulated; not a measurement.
{"molecule": "Ga(OH)", "what": "How hydroxogallium ionises, takes up an electron and breaks into ions, in the gas", "formula": "HGaO", "ligands": {"OH": "hydroxo"}, "about": "Each species is calculated as one molecule in vacuum, in its lowest form found. Molecules are chosen to fill series, and some have never been made.", "series": ["The ions of M(OH), in the gas", "The ions of GaX, in the gas", "The ions of GaHₙ(OH), in the gas", "The ions of GaMeₙ(OH), in the gas", "The ions of GaFₙ(OH), in the gas", "The ions of GaClₙ(OH), in the gas", "The ions of Ga(OH)ₙ, in the gas", "Ions by the loss of OH from M(OH), in the gas", "Ions by the loss of X from GaX, in the gas", "Ions by the loss of OH from GaHₙ(OH), in the gas", "Ions by the loss of OH from GaMeₙ(OH), in the gas", "Ions by the loss of OH from GaFₙ(OH), in the gas", "Ions by the loss of OH from GaClₙ(OH), in the gas", "Ions by the loss of OH from Ga(OH)ₙ, in the gas"], "method": {"program": "PySCF 2.15.1, with density fitting. Our own code converges most of its orbitals, by direct minimisation, moves the atoms, and does some of its sums in a faster order.", "structures": "Relaxed in ωB97X-D3(BJ) and def2-TZVP (def2-SVP on C and H past 12 atoms), with core potentials beyond Kr, and with diffuse s and p functions for an anion. Differences of its forces gave the harmonic vibrations. Hirshfeld's charges and spins rest on spherical, spin-restricted Hartree–Fock atoms in their ground configurations, with fractional fillings.", "search": "A neutral's shapes, conformers and spins were searched with the learned potential OrbMol-v2, and then with DFT. Each ion was relaxed in its likely spins, first in def2-SVP, from the neutral's structure, from forms that the potential proposed and, with up to 8 atoms, from stretched and bent ones. It's the lowest form that any start reached, even if its bonds changed. Other isomers weren't searched for, and may lie lower.", "energies": "Differences of single points on those structures, with all electrons and scalar relativity (X2C), in x2c-TZVPPall with diffuse s, p and d functions (on H, x2c-TZVPall with a diffuse s). Each electronic state is the lowest found in ωB97X-D3(BJ), and the other methods start from it. Open shells are unrestricted, and so is a singlet where that was found to lower it. The main method is ωB97M-V, whose VV10 term is added after convergence, and B2GP-PLYP is a double hybrid. Each species has the spin that is lowest in ωB97M-V, unless all three other functionals put another lower. PBE0, and r²SCAN more so, tend to spread a hole or an extra electron too widely, which makes such ions too stable. An anion counts only if it holds its electron, in ωB97M-V and at its own structure, since the energy of one that doesn't depends on the basis.", "CCSD(T)": "On BHandHLYP's determinant of the same state, in x2c-QZVPPall with diffuse s to f functions (on H, x2c-TZVPPall with diffuse s and p). The empty orbitals are cut to the natural ones with fillings over about 10⁻⁴, and MP2 adds the rest. The valence is correlated, with the outer core of groups 1 to 12 and the filled d shell of groups 13 and 14. It isn't extrapolated to a complete basis.", "shared_terms": "Every method's value includes the same spin–orbit shift, from two-component X2C with Boettger's screening, in a split-valence basis, with 30% exact and 70% non-collinear Slater exchange, whose spin part is scaled where a transition metal's spin would otherwise change. In tests that scaling itself lowered a state by up to 0.14 eV (2% of an ionisation energy), and which states had it isn't recorded. The shift can also miss much of a degenerate level's lowering, which matters most in small radicals of heavy metals. Adiabatic values and thresholds are for 0 K, with the same unscaled zero-point energies. Vertical ones have none. An affinity is positive where the anion lies below the neutral.", "neutrals_whose_search_was_refined_in_PBE0-D3(BJ)_in_dft": ["Ga(OH)", "OH"]}, "checks_against_measurements": ["On 58 measured vertical ionisation energies of main-group molecules (all closed-shell, and mostly halides, hydrides and organics), ωB97M-V is off by a mean of 0.14 eV (1.3%), which passes the limit of 3% that was set beforehand, as do its trends. It had no case like this one, so this counts as unchecked.", "On 34 measured adiabatic ionisation energies of main-group molecules (mostly small hydrides, halides and alkyls, and none of Ga, In, Sn or Zn), ωB97M-V is off by a mean of 0.16 eV (1.6%), which passes the limit of 3% that was set beforehand, as do its trends. It had no case like this one, so this counts as unchecked.", "On 16 measured thresholds of dissociative ionisation (of halomethanes, three hydrides and three carbonyls), ωB97M-V is off by a mean of 0.25 eV (2.1%), which passes the limit of 3% that was set beforehand, as do its trends. It had no case like this one, so this counts as unchecked.", "Vertical affinities and the other thresholds have no check of their own."], "check_of_the_search": "120 of these molecules, of up to 25 atoms, were drawn at random and calculated again from other starts, with twice the search. Of 63 main-group ones, 59 kept their ionisation energies and adiabatic affinity within 0.05 eV (about 0.5% of an ionisation energy), and in 1 a value changed by over 0.2 eV or only one search found the ion. Of 57 with a transition metal, 54 kept their ionisation energies and adiabatic affinity within 0.05 eV (about 0.5% of an ionisation energy), and in none a value changed by over 0.2 eV or only one search found the ion.", "check_in_a_second_code": "Psi4 1.11 repeated ωB97M-V's single points for 56 small molecules drawn at random, from its own first guess and with no search for the electronic state. Of 99 adiabatic ionisation energies and affinities, 88 agree within 0.02 eV (about 0.2% of an ionisation energy, or 1% of an affinity), and 9 differ by over 0.1 eV. In 8 of those Psi4's total energies are the higher, as they would be if it stopped in a higher state. The median difference is 0.3 meV. ", "doubts": ["One determinant may give only part of the spin–orbit lowering of the free Ga⁻, so thresholds that produce it may be too high."], "ionisation": {"vertical_ionisation_energy": {"eV": {"ωB97M-V": 9.7, "PBE0-D3(BJ)": 9.56, "r²SCAN-D4": 9.56, "B2GP-PLYP-D3(BJ)": 9.67, "CCSD(T)": 9.76}, "agreement": "They agree on its sign, and span 0.20 eV (2% of ωB97M-V's).", "of_which_eV": {"spin–orbit": 0.0}}, "adiabatic_ionisation_energy": {"eV": {"ωB97M-V": 9.63, "PBE0-D3(BJ)": 9.49, "r²SCAN-D4": 9.49, "B2GP-PLYP-D3(BJ)": 9.57, "CCSD(T)": 9.67}, "agreement": "They agree on its sign, and span 0.18 eV (2% of ωB97M-V's).", "of_which_eV": {"zero-point": 0.01, "spin–orbit": 0.0}}, "the_ion's_relaxation_from_the_neutral's_structure_in_ωB97M-V_eV": -0.08, "the_orbital_that_is_emptied_in_ωB97M-V": {"percent_on": {"Ga 4s": 49, "O 2p": 35, "Ga 4p": 11}, "rms_radius_Å": 1.7, "without_that_electron_it_is_a": "doublet"}}, "attachment": {"notes": ["At the neutral's structure, Ga(OH)⁻ isn't bound in these calculations, so no vertical affinity is given.", "No form of Ga(OH)⁻ was found that holds its electron and lies less than 1 eV above Ga(OH), in ωB97X-D3(BJ) and without zero-point energy."]}, "breaking": {"a_threshold_is": "The least energy that an electron has to bring, for two parts at rest in their lowest forms. An ion can appear later than that, since no barrier or rate of breaking is calculated, and attachment happens only at the molecule's resonances, which aren't calculated either. A negative threshold means that the step gives out energy. To break a bond into neutrals or an ion pair, an electron usually has to excite the molecule first, which can take several eV more than the energy given. Only the breaks that are listed were calculated, and another, such as one within a ligand or the loss of H2 or HX, may need less.", "breaks": [{"parts": [{"species": "Ga", "name": "gallium atom", "spins": {"Ga": "doublet", "Ga⁺": "singlet", "Ga⁻": "triplet"}, "in_ωB97M-V_eV": {"adiabatic ionisation energy": 5.92, "adiabatic electron affinity": 0.18}}, {"species": "OH", "name": "hydroxyl radical", "spins": {"OH": "doublet", "OH⁺": "triplet", "OH⁻": "singlet"}, "in_ωB97M-V_eV": {"adiabatic ionisation energy": 12.98, "adiabatic electron affinity": 1.7}}], "thresholds": [{"bond dissociation energy at 0 K": "Ga(OH) → Ga + OH", "eV": {"ωB97M-V": 4.65, "PBE0-D3(BJ)": 4.54, "r²SCAN-D4": 4.62, "B2GP-PLYP-D3(BJ)": 4.7, "CCSD(T)": 4.71}, "agreement": "They agree on its sign, and span 0.17 eV (4% of ωB97M-V's).", "of_which_eV": {"zero-point": -0.08, "spin–orbit": -0.07}}, {"dissociative ionisation": "e⁻ + Ga(OH) → Ga⁺ + OH + 2 e⁻", "eV": {"ωB97M-V": 10.57, "PBE0-D3(BJ)": 10.58, "r²SCAN-D4": 10.78, "B2GP-PLYP-D3(BJ)": 10.65, "CCSD(T)": 10.68}, "agreement": "They agree on its sign, and span 0.21 eV (2% of ωB97M-V's).", "of_which_eV": {"zero-point": -0.08, "spin–orbit": 0.0}, "dissociation_energy_of_Ga(OH)⁺_into_these_in_ωB97M-V_eV": 0.93}, {"dissociative ionisation": "e⁻ + Ga(OH) → Ga + OH⁺ + 2 e⁻", "eV": {"ωB97M-V": 17.63, "PBE0-D3(BJ)": 17.5, "r²SCAN-D4": 17.62, "B2GP-PLYP-D3(BJ)": 17.63, "CCSD(T)": 17.63}, "agreement": "They agree on its sign, and span 0.13 eV (1% of ωB97M-V's).", "of_which_eV": {"zero-point": -0.12, "spin–orbit": -0.07}, "dissociation_energy_of_Ga(OH)⁺_into_these_in_ωB97M-V_eV": 7.99}, {"dissociative attachment": "e⁻ + Ga(OH) → Ga⁻ + OH", "eV": {"ωB97M-V": 4.48, "PBE0-D3(BJ)": 4.21, "r²SCAN-D4": 4.2, "B2GP-PLYP-D3(BJ)": 4.53, "CCSD(T)": 4.46}, "agreement": "They agree on its sign, and span 0.33 eV (7% of ωB97M-V's).", "of_which_eV": {"zero-point": -0.08, "spin–orbit": -0.02}}, {"dissociative attachment": "e⁻ + Ga(OH) → Ga + OH⁻", "eV": {"ωB97M-V": 2.95, "PBE0-D3(BJ)": 2.96, "r²SCAN-D4": 3.01, "B2GP-PLYP-D3(BJ)": 2.96, "CCSD(T)": 2.93}, "agreement": "They agree on its sign, and span 0.08 eV (3% of ωB97M-V's).", "of_which_eV": {"zero-point": -0.08, "spin–orbit": -0.07}}, {"ion pair": "e⁻ + Ga(OH) → Ga⁺ + OH⁻ + e⁻", "eV": {"ωB97M-V": 8.86, "PBE0-D3(BJ)": 9.0, "r²SCAN-D4": 9.17, "B2GP-PLYP-D3(BJ)": 8.91, "CCSD(T)": 8.9}, "agreement": "They agree on its sign, and span 0.31 eV (3% of ωB97M-V's).", "of_which_eV": {"zero-point": -0.08, "spin–orbit": 0.0}}]}], "notes": ["In ωB97M-V the lowest dissociative ionisation here is e⁻ + Ga(OH) → Ga⁺ + OH + 2 e⁻, at 10.57 eV. It's the lowest in the other methods too.", "In ωB97M-V the lowest dissociative attachment here is e⁻ + Ga(OH) → Ga + OH⁻, at 2.95 eV. It's the lowest in the other methods too."]}, "structures": [{"species": "Ga(OH)", "spin": "singlet", "in_ωB97X-D3(BJ)": {"parts": [{"part": "Ga", "count": 1, "Hirshfeld_charge_e": 0.28}, {"part": "OH", "count": 1, "distances_Å": {"Ga–O": 1.81}, "Hirshfeld_charge_e": -0.29}], "zero_point_energy_eV": 0.311, "harmonic_wavenumbers_cm⁻¹": "445 647 3924", "atoms_Å": "Ga 0.000 0.000 0.000; O -0.184 -1.623 -0.779; H 0.451 -2.341 -0.815"}}, {"species": "Ga(OH)⁺", "spin": "doublet", "⟨S²⟩_in_ωB97M-V": 0.76, "starts_relaxed": {"by the learned potential": 14, "by DFT": 5}, "in_ωB97X-D3(BJ)": {"parts": [{"part": "Ga", "count": 1, "Hirshfeld_charge_e": 1.01, "Hirshfeld_spin": 0.72}, {"part": "OH", "count": 1, "distances_Å": {"Ga–O": 1.757}, "Hirshfeld_charge_e": -0.01, "Hirshfeld_spin": 0.28}], "zero_point_energy_eV": 0.323, "harmonic_wavenumbers_cm⁻¹": "631 818 3759", "atoms_Å": "Ga 0.000 0.000 0.000; O 1.363 1.039 -0.388; H 2.257 0.669 -0.294"}}], "run_times": ["ωB97X-D3(BJ) relaxations of a neutral species, with its vibrations, and its single points in four functionals and with spin–orbit coupling, and its ions at that structure, its Hartree–Fock orbitals and its dipole in small fields, in PySCF, 3 runs (1 to 3 atoms): 21 to 73 s each on 4 vCPUs (AMD EPYC).", "CCSD(T) in a quadruple-zeta basis, in PySCF, 8 runs (1 to 3 atoms): 8 to 56 s each on 4 vCPUs (AMD EPYC).", "search over the ions' shapes, conformers and spins, with the learned potential OrbMol-v2 (3 atoms): 17 s on 4 vCPUs (AMD EPYC).", "ωB97X-D3(BJ) relaxations of a cation, with its vibrations, and its single points in four functionals and with spin–orbit coupling, in PySCF, 3 runs (1 to 3 atoms): 10 to 50 s each on 4 vCPUs (AMD EPYC).", "ωB97X-D3(BJ) relaxations of an anion, in PySCF (3 atoms): 53 s on 4 vCPUs (AMD EPYC).", "ωB97X-D3(BJ) relaxations of an anion, with its vibrations, and its single points in four functionals and with spin–orbit coupling, in PySCF, 2 runs (1 to 2 atoms): 16 to 19 s each on 4 vCPUs (AMD EPYC)."]}